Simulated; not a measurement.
{"formula": "Cs2TlAlAs2", "space_group": "Ibam", "property": "Bader charges", "method": {"name": "r²SCAN+rVV10, with Bader's analysis of the density", "program": "our DFT code", "known_error": "In our tests on over 100 crystals, our DFT code's and VASP's mean charges of an element differed by 0.01 e in the median, and by about 0.3 e at most, in perchlorates, where our DFT code's match a calculation with all the electrons."}, "notes": ["A Bader charge is not an oxidation state: in a salt it's usually smaller, and in an alloy it also counts how the atoms share the space.", "Our own script averages the atoms' charges, and gives any maximum of the density on a bond between two like atoms of a non-metal or metalloid to those atoms.", "The values leave out spin–orbit coupling.", "The remaining notes are on the crystal's structure and ground state.", "Without spin–orbit coupling, a narrow gap in r²SCAN+rVV10 of a compound of Sb, Te, Hg or Tl can be too wide as well as too narrow."], "values": {"mean_charges_e": {"Cs": 0.7, "Tl": 0.23, "Al": 1.9, "As": -1.77}, "mean_basin_volumes_Å3": {"Cs": 39.5, "Tl": 29.1, "Al": 8.5, "As": 40.5}}, "structure": {"cell": {"a": 7.452, "b": 16.017, "c": 6.624}, "sites": [["Cs", "8j", 0.2282, 0.1747, 0], ["Tl", "4a", 0, 0, 0.25], ["Al", "4b", 0.5, 0, 0.25], ["As", "8j", 0.1755, 0.4118, 0]], "relaxed_in": "r²SCAN+rVV10", "starting_structure": "a calculated one from the Alexandria database"}, "ground_state": {"method": "r²SCAN+rVV10", "program": "our DFT code", "energy_above_hull_meV_per_atom": 70, "magnetic_order": "none"}, "run_times": {"this_property": ["Our DFT code, r²SCAN+rVV10 single point with Bader charges (12 atoms, 120 k-points): 51 s on 4 vCPUs (Intel Xeon)."]}}